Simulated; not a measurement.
{"formula": "Cd(HF)(AsF6)2", "space_group": "P2_1/c", "property": "point defect", "of": {"defect": "interstitial H"}, "method": {"name": "HSE06 supercell at one k-point, with the atoms held where r²SCAN left them after a search in PBEsol, and corrected for its size", "program": "VASP 6.6.1, with our DFT code for the band gap and the permittivities, and pydefect 0.10.1 for the correction", "known_error": "Hydrogen's levels were 0.09 eV from measured ones on average in eight semiconductors, though in wide gaps it came out deep where a shallow state is also seen."}, "notes": ["Charges from +1 to −1 were calculated, in a supercell of 68 atoms whose images lie 9.3 Å apart. There, at one mean-value k-point, away from Γ, VASP relaxed eleven defect structures with PBEsol, and then, with r²SCAN, the best at each charge that the defect held. A relaxation stops, often at its first step in the second functional, once it is predicted to gain under 4 meV more in the first or 8 meV in the second, and that gain is counted. One that runs out of steps may have up to 50 meV left. The size correction (after Kumagai and Oba) uses a static permittivity taken as 4.4 to 8.2 by axis. In our DFT code's perturbation theory with r²SCAN a polar vibration is too near zero in frequency to fix the permittivity, and that vibration is taken as real and very soft.", "Only its likeliest places were calculated, so a lower one may have been missed. Only the nearest neighbours are listed, so longer bonds may be left out.", "The remaining notes are on the crystal's structure and ground state.", "The gap of a halide in r²SCAN is typically 25 to 35% too narrow, by our tests."], "caution": "Some of these results are doubtful; see the notes after them.", "values": {"host_band_gap_eV": 6.99, "stable_charges": [1, -1], "transition_levels": [{"charges": "+1/-1", "above_valence_band_eV": 4.79, "below_conduction_band_eV": 2.2}]}, "structure": {"cell": {"a": 9.411, "b": 9.345, "c": 10.562, "beta": 104.02}, "sites": [["Cd", "4e", 0.2571, 0.1718, 0.0111], ["As", "4e", 0.0036, 0.6252, 0.2986], ["As", "4e", 0.4919, 0.6667, 0.6766], ["H", "4e", 0.1876, 0.036, 0.5941], ["F", "4e", 0.0476, 0.2249, 0.0756], ["F", "4e", 0.0487, 0.5252, 0.176], ["F", "4e", 0.1054, 0.2588, 0.8166], ["F", "4e", 0.1063, 0.5118, 0.4203], ["F", "4e", 0.1485, 0.0214, 0.2054], ["F", "4e", 0.1502, 0.7341, 0.3126], ["F", "4e", 0.2402, 0.0773, 0.5381], ["F", "4e", 0.3452, 0.723, 0.1569], ["F", "4e", 0.3497, 0.0654, 0.8178], ["F", "4e", 0.3896, 0.5407, 0.5676], ["F", "4e", 0.3954, 0.2069, 0.2201], ["F", "4e", 0.4582, 0.5799, 0.807], ["F", "4e", 0.4621, 0.253, 0.9587]], "relaxed_in": "r²SCAN", "starting_structure": "a measured one from the Crystallography Open Database"}, "ground_state": {"method": "r²SCAN", "program": "our DFT code", "energy_above_hull_meV_per_atom": 0, "magnetic_order": "none"}, "notes_on_the_results": {"notes": ["VASP then ran HSE06 on three of the defect's structures and on the perfect cell, with the atoms held. Those are the states that were stable in r²SCAN or might become so, and the hybrid hasn't tested any other charge. The valence-band top is the perfect cell's highest level, moved by r²SCAN's step from its k-point to the true top, and the gap of 7.0 eV is HSE06's by our DFT code.", "As the Fermi level rises through the gap, the defect's charge goes from +1 to −1. (+1/−1) lies 4.79 eV above the valence-band top and 2.20 eV below the conduction-band bottom. It takes more than one electron at once (negative U), and there the charge 0 lies 0.36 eV higher.", "Counting from the valence-band top, the study from r²SCAN's energies, in the same gap, has (+1/−1) at 4.78 eV.", "At a charge of +1, it has 2 F at 1.14 to 1.18 Å. At a charge of −1, it has 1 F at 0.95 Å, and one F atom has moved 1.4 Å towards it.", "At a charge of +1 at least one starting structure didn't settle, or rearranged the whole cell, and is left out.", "HSE06 often makes so wide a gap too narrow, by a few tenths of an eV or, in the widest, by over 2 eV, so levels may lie further from one edge or both than is given, and one just inside the true gap may be missed."]}, "run_times": {"this_property": ["Our DFT code, r²SCAN single point (68 atoms, 12 k-points): 10 s on 16 vCPUs (AMD EPYC).", "Our DFT code, HSE06 single point with band energies (68 atoms, 6 k-points, bands at 1 k-point): 4.4 min on 32 vCPUs (Intel Xeon).", "Our DFT code, r²SCAN single point with band energies (68 atoms, 3×3×3 k-mesh, bands at 4 k-points): 13 s on 16 vCPUs (AMD EPYC).", "Our DFT code, r²SCAN DFPT Γ-point phonons, permittivity and Born charges with their ground state (68 atoms, 12 k-points, further k-points of its own for the field's response): 5.4 min on 16 vCPUs (AMD EPYC).", "pydefect, finite-size charge corrections, 14 runs: 2 to 5 s each on 4 vCPUs (AMD EPYC), summing to 53 s.", "Its runs, timed or not, include those on the perfect crystal, and the semilocal search for the defect's structures."]}}